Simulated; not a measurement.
{"material": "ScPt₃ on InP(001)", "family": "metallic compounds on III–V and II–VI semiconductors", "design": {"semiconductor": "InP", "face": "(001)", "contact": "ScPt3"}, "name": "ScPt₃ on InP(001)", "semiconductor": "InP", "semiconductor_face": "(001)", "contact": "ScPt3", "contact_structure": "relaxed from COD 1523300", "contact_space_group": "Pm-3m", "spin": "none, so any magnetic order is left out", "terminating_element": null, "segregated_element": null, "method": "Periodic cells of alternating semiconductor and contact, each with two interfaces and its own orientation of the contact, which takes the strain. The learned potential PET-MAD chose each cell's endings and arrangement. Our DFT code then relaxed all but the semiconductor's middle in r²SCAN (PAW, 480 eV). A barrier joins r²SCAN's Fermi level to the bulk's HSE06 band edges through the electrostatic potential in that middle, with spin–orbit coupling in the valence edge. It and the interface energy are means of the cell's two interfaces. The interface energy is against the bulk semiconductor and the strained contact, whose strain energy is the learned potential's, at the chemical potentials given, which are in the middle of any range that is left free, and against the pure element for any added atoms. That with no reservoir has each cell at the potentials that favour it least, of those that the two crystals allow. A relaxation has settled once its forces are under 0.12 eV/Å and the next step promises under 0.03 eV, or once they are under 0.35 eV/Å and two steps have gained under 0.03 eV.", "check_against_measurements": {"summary": "This method failed its comparison with measurements on such contacts. Against 47 published barriers of cleanly laid contacts on III–V crystals, nearly all pure metals and two on an antimony-covered face, it was 0.30 eV off (root mean square), and 0.19 eV too low on average. The difference between two contacts on one crystal was 0.22 eV off, which is worse than the 0.17 eV of predicting none, though the difference between two semiconductors under one metal did beat that. These compounds, the ordered alloys and interface energies are unchecked. So these values are this method's, and aren't known to be a real contact's.", "properties": {}}, "notes": ["every interface is clean and at 0 K; the search lets the outer 3 to 4 Å of each crystal mix, which for a reactive metal can take up most or all of the contact, as that may be only 11 Å thick", "the search is short and can miss the lowest arrangement, and the barriers have no image lowering or band bending", "the k-mesh is shifted to leave out the zone's centre, so states at a band's very edge aren't sampled; a negative barrier means that the Fermi level lies in the band, and its size is rough", "VASP supplied the band edges' small steps from the k-mesh to the true extrema, and the spin–orbit shift"], "caution": "Some of these results are doubtful; see the notes after them.", "electron_barrier_eV": 0.33, "hole_barrier_eV": 1.01, "hse06_band_gap_eV": 1.34, "interface_energy_J_per_m2": 0.51, "interface_energy_with_no_reservoir_J_per_m2": 1.21, "values_are": "means over the cells", "cells_without_a_result": 0, "barrier_standard_error_eV": 0.14, "barrier_standard_error_is": "from these cells' scatter", "chemical_potentials_against_the_elements_eV": {"In": -0.38, "P": -0.38, "Sc": -2.26, "Pt": -0.75}, "cells": [{"contact_face": "(100)", "contact_strains_percent": [5.0, 5.0], "area_angstrom2": 69.7, "formula": "In32P36Pt40Sc16", "electron_barrier_eV": -0.08, "hole_barrier_eV": 1.42, "interface_energy_J_per_m2": 0.31, "k_mesh": [4, 4, 1], "largest_force_eV_per_angstrom": 0.049, "relaxation_settled": true, "thickest_mixed_layer_angstrom": 0.0, "contact_atoms": 56, "contact_atoms_over_3.6_angstrom_from_the_semiconductors": 32, "structure_from_the_learned_potential": {"lattice_angstrom": [[8.349, 0.0, 0.0], [0.0, 8.349, 0.0], [2.088, 2.096, 38.382]], "species": ["Pt", "Pt", "Pt", "Pt", "Pt", "Pt", "Pt", "Pt", "Sc", "Sc", "Sc", "Sc", "Pt", "Pt", "Pt", "Pt", "P", "P", "P", "P", "In", "In", "In", "In", "P", "P", "P", "P", "In", "In", "In", "In", "P", "P", "P", "P", "In", "In", "In", "In", "P", "P", "P", "P", "In", "In", "In", "In", "P", "P", "P", "P", "In", "In", "In", "In", "P", "P", "P", "P", "In", "In", "In", "In", "P", "P", "P", "P", "In", "In", "In", "In", "P", "P", "P", "P", "In", "In", "In", "In", "P", "P", "P", "P", "Pt", "Pt", "Pt", "Pt", "Sc", "Sc", "Sc", "Sc", "Pt", "Pt", "Pt", "Pt", "Pt", "Pt", "Pt", "Pt", "Pt", "Pt", "Pt", "Pt", "Sc", "Sc", "Sc", "Sc", "Pt", "Pt", "Pt", "Pt", "Pt", "Pt", "Pt", "Pt", "Pt", "Pt", "Pt", "Pt", "Sc", "Sc", "Sc", "Sc"], "cartesian_positions_angstrom": [[2.089, 4.166, -15.396], [6.263, 8.34, -15.396], [6.263, 4.165, -15.396], [2.089, 8.34, -15.396], [8.346, 6.254, -15.356], [4.172, 2.08, -15.356], [4.172, 6.254, -15.356], [8.347, 2.079, -15.356], [2.084, 6.25, -13.634], [6.259, 6.25, -13.633], [6.258, 2.075, -13.633], [2.084, 2.077, -13.633], [8.345, 4.169, -13.379], [4.171, 8.345, -13.379], [4.171, 4.171, -13.379], [8.345, 8.343, -13.379], [4.17, 6.261, -11.97], [4.17, 2.086, -11.97], [8.344, 2.084, -11.97], [8.344, 6.259, -11.97], [2.083, 6.262, -10.336], [2.084, 2.087, -10.336], [6.258, 6.262, -10.337], [6.258, 2.087, -10.336], [2.088, 8.348, -8.875], [2.088, 4.173, -8.875], [6.263, 8.348, -8.875], [6.263, 4.174, -8.875], [4.174, 4.172, -7.377], [4.174, 8.347, -7.377], [-0.0, 4.173, -7.377], [-0.0, 8.348, -7.377], [4.176, 6.259, -5.922], [4.176, 2.084, -5.922], [0.002, 6.259, -5.922], [0.001, 2.085, -5.922], [6.262, 2.087, -4.428], [6.262, 6.262, -4.428], [2.087, 2.087, -4.428], [2.087, 6.262, -4.428], [6.262, 4.174, -2.952], [6.262, 0.0, -2.952], [2.087, 4.174, -2.952], [2.087, 0.0, -2.952], [0.0, 8.349, -1.476], [0.0, 4.174, -1.476], [4.174, 8.349, -1.476], [4.174, 4.174, -1.476], [0.0, 2.087, 0.0], [0.0, 6.262, 0.0], [4.174, 2.087, 0.0], [4.174, 6.262, 0.0], [2.087, 6.262, 1.476], [2.087, 2.087, 1.476], [6.262, 6.262, 1.476], [6.262, 2.087, 1.476], [2.087, 0.0, 2.952], [2.087, 4.174, 2.952], [6.262, 0.0, 2.952], [6.262, 4.174, 2.952], [4.174, 4.174, 4.428], [4.174, 8.349, 4.428], [0.0, 4.174, 4.428], [0.0, 0.0, 4.428], [4.174, 6.26, 5.921], [4.174, 2.086, 5.921], [-0.0, 6.261, 5.921], [0.0, 2.086, 5.921], [6.261, 2.087, 7.376], [6.261, 6.262, 7.376], [2.087, 2.087, 7.376], [2.086, 6.262, 7.376], [6.262, 8.348, 8.874], [2.088, 8.348, 8.874], [6.262, 4.174, 8.873], [2.088, 4.174, 8.873], [4.175, 0.002, 10.334], [0.0, 4.176, 10.334], [8.349, 0.002, 10.334], [4.175, 4.176, 10.334], [4.172, 6.26, 11.972], [8.346, 2.085, 11.972], [-0.002, 6.26, 11.971], [4.171, 2.085, 11.971], [2.083, 2.083, 13.375], [6.258, 2.083, 13.375], [2.085, 6.258, 13.375], [6.259, 6.258, 13.375], [4.173, 8.347, 13.633], [8.347, 4.172, 13.633], [-0.001, 8.347, 13.633], [4.173, 4.172, 13.633], [8.35, 2.086, 15.357], [0.002, 6.261, 15.357], [4.176, 2.086, 15.357], [4.176, 6.261, 15.357], [6.261, 8.348, 15.392], [2.086, 4.174, 15.392], [6.26, 4.174, 15.393], [2.087, 8.348, 15.393], [6.262, 6.26, 17.286], [6.261, 2.086, 17.286], [2.087, 6.26, 17.286], [2.087, 2.086, 17.286], [4.174, 4.171, 17.322], [4.174, 8.345, 17.322], [8.348, 4.171, 17.322], [8.348, 8.345, 17.322], [4.176, 6.261, 19.2], [4.176, 2.087, 19.2], [0.001, 6.261, 19.2], [0.001, 2.087, 19.2], [6.261, 4.174, 19.181], [6.261, 8.349, 19.181], [2.087, 4.174, 19.181], [2.087, 8.349, 19.181], [6.262, 6.26, 21.094], [6.262, 2.086, 21.094], [2.088, 6.26, 21.094], [2.088, 2.085, 21.094], [4.174, 4.171, 21.058], [4.174, 8.346, 21.059], [8.349, 4.171, 21.058], [8.349, 8.345, 21.059]]}, "structure_relaxed_in_r2scan": {"lattice_angstrom": [[8.349, 0.0, 0.0], [0.0, 8.349, 0.0], [2.082, 2.094, 38.346]], "species": ["Pt", "Pt", "Pt", "Pt", "Pt", "Pt", "Pt", "Pt", "Sc", "Sc", "Sc", "Sc", "Pt", "Pt", "Pt", "Pt", "P", "P", "P", "P", "In", "In", "In", "In", "P", "P", "P", "P", "In", "In", "In", "In", "P", "P", "P", "P", "In", "In", "In", "In", "P", "P", "P", "P", "In", "In", "In", "In", "P", "P", "P", "P", "In", "In", "In", "In", "P", "P", "P", "P", "In", "In", "In", "In", "P", "P", "P", "P", "In", "In", "In", "In", "P", "P", "P", "P", "In", "In", "In", "In", "P", "P", "P", "P", "Pt", "Pt", "Pt", "Pt", "Sc", "Sc", "Sc", "Sc", "Pt", "Pt", "Pt", "Pt", "Pt", "Pt", "Pt", "Pt", "Pt", "Pt", "Pt", "Pt", "Sc", "Sc", "Sc", "Sc", "Pt", "Pt", "Pt", "Pt", "Pt", "Pt", "Pt", "Pt", "Pt", "Pt", "Pt", "Pt", "Sc", "Sc", "Sc", "Sc"], "cartesian_positions_angstrom": [[2.09, 4.165, -15.387], [6.264, 8.339, -15.387], [6.264, 4.165, -15.387], [2.09, 8.339, -15.387], [8.352, 6.252, -15.348], [4.177, 2.078, -15.348], [4.177, 6.252, -15.348], [8.352, 2.078, -15.348], [2.09, 6.251, -13.634], [6.264, 6.251, -13.634], [6.264, 2.077, -13.634], [2.09, 2.077, -13.634], [8.351, 4.165, -13.408], [4.177, 8.339, -13.408], [4.177, 4.164, -13.408], [8.352, 8.339, -13.408], [4.177, 6.254, -11.948], [4.177, 2.079, -11.948], [8.352, 2.08, -11.948], [8.352, 6.254, -11.948], [2.09, 6.257, -10.346], [2.09, 2.083, -10.346], [6.264, 6.257, -10.346], [6.264, 2.083, -10.346], [2.088, 8.344, -8.873], [2.088, 4.17, -8.873], [6.263, 8.345, -8.873], [6.263, 4.17, -8.873], [4.175, 4.172, -7.391], [4.175, 8.346, -7.391], [0.001, 4.172, -7.391], [0.001, 8.346, -7.391], [4.174, 6.259, -5.907], [4.174, 2.085, -5.907], [-0.0, 6.259, -5.907], [-0.0, 2.085, -5.907], [6.262, 2.087, -4.428], [6.262, 6.262, -4.428], [2.087, 2.087, -4.428], [2.087, 6.262, -4.428], [6.262, 4.174, -2.952], [6.262, 0.0, -2.952], [2.087, 4.174, -2.952], [2.087, 0.0, -2.952], [0.0, 8.349, -1.476], [0.0, 4.174, -1.476], [4.174, 8.349, -1.476], [4.174, 4.174, -1.476], [0.0, 2.087, 0.0], [0.0, 6.262, 0.0], [4.174, 2.087, 0.0], [4.174, 6.262, 0.0], [2.087, 6.262, 1.476], [2.087, 2.087, 1.476], [6.262, 6.262, 1.476], [6.262, 2.087, 1.476], [2.087, 0.0, 2.952], [2.087, 4.174, 2.952], [6.262, 0.0, 2.952], [6.262, 4.174, 2.952], [4.174, 4.174, 4.428], [4.174, 8.349, 4.428], [0.0, 4.174, 4.428], [0.0, 0.0, 4.428], [4.174, 6.262, 5.907], [4.174, 2.087, 5.907], [-0.0, 6.262, 5.907], [-0.0, 2.087, 5.907], [6.261, 2.086, 7.391], [6.261, 6.261, 7.391], [2.087, 2.086, 7.391], [2.086, 6.261, 7.392], [6.261, 8.348, 8.875], [2.086, 8.348, 8.875], [6.261, 4.173, 8.875], [2.086, 4.173, 8.875], [4.173, -0.002, 10.348], [-0.001, 4.173, 10.348], [8.348, -0.002, 10.348], [4.173, 4.173, 10.348], [4.173, 6.26, 11.952], [8.348, 2.085, 11.952], [-0.002, 6.26, 11.952], [4.173, 2.085, 11.952], [2.085, 2.085, 13.414], [6.26, 2.085, 13.414], [2.085, 6.26, 13.414], [6.26, 6.26, 13.414], [4.171, 8.347, 13.639], [8.346, 4.172, 13.639], [-0.003, 8.347, 13.639], [4.171, 4.172, 13.639], [8.346, 2.085, 15.354], [-0.003, 6.259, 15.354], [4.171, 2.085, 15.354], [4.171, 6.259, 15.354], [6.258, 8.346, 15.394], [2.084, 4.172, 15.394], [6.258, 4.172, 15.394], [2.084, 8.346, 15.394], [6.259, 6.259, 17.271], [6.259, 2.085, 17.271], [2.084, 6.259, 17.271], [2.084, 2.085, 17.271], [4.171, 4.172, 17.313], [4.171, 8.346, 17.313], [8.346, 4.172, 17.313], [8.346, 8.346, 17.313], [4.172, 6.259, 19.166], [4.172, 2.085, 19.166], [-0.003, 6.259, 19.166], [-0.003, 2.085, 19.166], [6.259, 4.172, 19.19], [6.259, 8.346, 19.19], [2.084, 4.172, 19.19], [2.084, 8.346, 19.19], [6.259, 6.259, 21.084], [6.259, 2.084, 21.084], [2.085, 6.259, 21.084], [2.085, 2.085, 21.084], [4.172, 4.172, 21.041], [4.172, 8.346, 21.041], [8.346, 4.172, 21.041], [8.346, 8.346, 21.041]]}}, {"contact_face": "(110)", "contact_strains_percent": [5.0, -1.1], "area_angstrom2": 69.7, "formula": "In33P36Pt40Sc15", "electron_barrier_eV": 0.43, "hole_barrier_eV": 0.91, "interface_energy_J_per_m2": 0.72, "k_mesh": [4, 2, 1], "largest_force_eV_per_angstrom": 0.081, "relaxation_settled": true, "thickest_mixed_layer_angstrom": 1.8, "contact_atoms": 55, "contact_atoms_over_3.6_angstrom_from_the_semiconductors": 30, "structure_from_the_learned_potential": {"lattice_angstrom": [[4.174, 4.174, 0.0], [-8.349, 8.349, 0.0], [-1.718, -1.268, 37.953]], "species": ["Sc", "Sc", "Sc", "Pt", "Pt", "Pt", "Pt", "Pt", "Pt", "Pt", "Pt", "Pt", "Pt", "Sc", "Sc", "Sc", "Pt", "Pt", "P", "P", "P", "P", "Pt", "In", "In", "In", "In", "In", "P", "P", "P", "P", "In", "In", "In", "In", "P", "P", "P", "P", "In", "In", "In", "In", "P", "P", "P", "P", "In", "In", "In", "In", "P", "P", "P", "P", "In", "In", "In", "In", "P", "P", "P", "P", "In", "In", "In", "In", "P", "P", "P", "P", "In", "In", "In", "In", "P", "P", "P", "P", "In", "In", "In", "In", "P", "P", "P", "P", "Pt", "Pt", "Pt", "Sc", "Sc", "Sc", "Pt", "Pt", "Pt", "Pt", "Pt", "Pt", "Pt", "Pt", "Pt", "Sc", "Sc", "Sc", "Pt", "Pt", "Pt", "Pt", "Pt", "Pt", "Sc", "Pt", "Sc", "Pt", "Sc", "Pt", "Pt", "Pt", "Pt", "Pt", "Pt", "Pt"], "cartesian_positions_angstrom": [[-0.678, 2.776, -16.484], [-6.228, 8.321, -16.396], [-3.487, 5.562, -16.36], [1.347, 4.8, -16.416], [-4.185, 10.37, -16.352], [-1.426, 7.621, -16.346], [0.984, 7.194, -15.073], [3.767, 4.432, -15.042], [1.746, 2.406, -14.992], [-1.08, 5.222, -14.957], [-1.792, 10.017, -14.891], [-3.797, 7.996, -14.857], [-0.638, 2.812, -13.63], [-1.278, 7.643, -13.579], [1.382, 4.818, -13.589], [-4.217, 10.474, -13.555], [-6.145, 8.462, -13.431], [-3.313, 5.836, -13.152], [-2.705, 3.61, -12.899], [0.007, 0.669, -12.778], [-5.526, 6.356, -12.631], [0.327, 6.337, -11.604], [2.972, 3.812, -11.108], [0.328, 3.214, -11.124], [-5.556, 9.473, -10.984], [-2.232, 6.256, -10.692], [-2.76, 10.316, -10.366], [-1.987, 2.138, -9.836], [-2.171, 8.235, -8.985], [-6.283, 8.179, -8.928], [2.168, 4.024, -8.797], [-2.12, 4.43, -8.81], [4.224, 4.174, -7.325], [0.006, 4.229, -7.378], [-0.1, 8.392, -7.439], [-4.201, 8.263, -7.426], [0.004, 2.119, -5.91], [0.012, 6.315, -5.92], [-4.193, 6.243, -5.89], [-4.167, 10.377, -5.926], [-2.087, 10.436, -4.428], [-6.262, 10.436, -4.428], [2.087, 6.262, -4.428], [-2.087, 6.262, -4.428], [-6.262, 8.349, -2.952], [2.087, 4.174, -2.952], [-2.087, 4.174, -2.952], [-2.087, 8.349, -2.952], [0.0, 8.349, -1.476], [-4.174, 8.349, -1.476], [4.174, 4.174, -1.476], [0.0, 4.174, -1.476], [-4.174, 6.262, 0.0], [-4.174, 10.436, 0.0], [0.0, 2.087, 0.0], [0.0, 6.262, 0.0], [2.087, 6.262, 1.476], [-2.087, 6.262, 1.476], [-2.087, 10.436, 1.476], [2.087, 2.087, 1.476], [-2.087, 4.174, 2.952], [-2.087, 8.349, 2.952], [-6.262, 8.349, 2.952], [2.087, 4.174, 2.952], [4.174, 4.174, 4.428], [0.0, 4.174, 4.428], [0.0, 8.349, 4.428], [-4.174, 8.349, 4.428], [0.002, 2.081, 5.933], [0.041, 6.249, 5.897], [-4.174, 6.271, 5.897], [-4.21, 10.441, 5.914], [-2.11, 10.438, 7.345], [2.073, 2.092, 7.429], [2.096, 6.249, 7.424], [-2.052, 6.274, 7.328], [-2.027, 8.361, 8.8], [-2.23, 4.217, 8.838], [2.106, 4.162, 8.936], [-6.168, 8.315, 8.91], [-0.132, 4.282, 10.232], [-4.012, 7.711, 10.265], [-4.05, 12.374, 10.388], [-4.262, 4.774, 10.394], [-0.243, 2.057, 11.633], [-0.222, 6.335, 12.191], [-3.083, 9.173, 12.315], [2.417, 3.623, 12.511], [1.967, 5.903, 12.942], [-3.721, 11.312, 12.956], [-0.923, 8.505, 12.939], [-6.024, 9.162, 13.153], [-3.141, 6.345, 13.16], [-0.22, 3.769, 13.393], [-5.552, 6.698, 14.465], [-2.757, 3.986, 14.513], [-3.559, 8.734, 14.538], [0.01, 1.103, 14.576], [-0.684, 6.08, 14.554], [2.087, 3.108, 14.713], [-3.128, 6.36, 15.935], [-5.922, 9.057, 15.969], [-0.355, 3.567, 16.022], [1.762, 5.679, 15.99], [-1.023, 8.494, 15.986], [-3.767, 11.216, 16.019], [-0.674, 6.049, 17.331], [-2.777, 3.943, 17.353], [-3.458, 8.787, 17.361], [-5.537, 6.685, 17.375], [2.118, 3.211, 17.415], [0.016, 1.121, 17.37], [-3.111, 6.368, 18.77], [-1.031, 8.457, 18.782], [-5.881, 9.121, 18.787], [-3.794, 11.207, 18.786], [-0.334, 3.582, 18.781], [1.755, 5.671, 18.746], [-2.786, 3.94, 20.16], [-0.686, 6.023, 20.139], [-5.542, 6.699, 20.208], [-3.448, 8.794, 20.226], [0.031, 1.122, 20.148], [2.118, 3.219, 20.178]]}, "structure_relaxed_in_r2scan": {"lattice_angstrom": [[4.174, 4.174, 0.0], [-8.349, 8.349, 0.0], [-1.73, -1.286, 37.928]], "species": ["Sc", "Sc", "Sc", "Pt", "Pt", "Pt", "Pt", "Pt", "Pt", "Pt", "Pt", "Pt", "Pt", "Sc", "Sc", "Sc", "Pt", "Pt", "P", "P", "P", "P", "Pt", "In", "In", "In", "In", "In", "P", "P", "P", "P", "In", "In", "In", "In", "P", "P", "P", "P", "In", "In", "In", "In", "P", "P", "P", "P", "In", "In", "In", "In", "P", "P", "P", "P", "In", "In", "In", "In", "P", "P", "P", "P", "In", "In", "In", "In", "P", "P", "P", "P", "In", "In", "In", "In", "P", "P", "P", "P", "In", "In", "In", "In", "P", "P", "P", "P", "Pt", "Pt", "Pt", "Sc", "Sc", "Sc", "Pt", "Pt", "Pt", "Pt", "Pt", "Pt", "Pt", "Pt", "Pt", "Sc", "Sc", "Sc", "Pt", "Pt", "Pt", "Pt", "Pt", "Pt", "Sc", "Pt", "Sc", "Pt", "Sc", "Pt", "Pt", "Pt", "Pt", "Pt", "Pt", "Pt"], "cartesian_positions_angstrom": [[-0.674, 2.783, -16.47], [-6.219, 8.329, -16.411], [-3.48, 5.588, -16.389], [1.374, 4.836, -16.382], [-4.173, 10.382, -16.331], [-1.408, 7.64, -16.331], [1.014, 7.272, -15.052], [3.817, 4.462, -15.034], [1.752, 2.418, -14.989], [-1.074, 5.225, -14.959], [-1.768, 10.039, -14.868], [-3.789, 8.003, -14.864], [-0.664, 2.786, -13.642], [-1.321, 7.598, -13.596], [1.351, 4.806, -13.64], [-4.245, 10.47, -13.562], [-6.178, 8.448, -13.466], [-3.324, 5.787, -13.181], [-2.713, 3.55, -12.855], [-0.023, 0.657, -12.768], [-5.518, 6.379, -12.623], [0.36, 6.264, -11.53], [2.99, 3.798, -11.085], [0.325, 3.252, -11.142], [-5.577, 9.457, -10.999], [-2.21, 6.228, -10.704], [-2.756, 10.288, -10.388], [-1.919, 2.166, -9.779], [-2.172, 8.22, -8.996], [-6.301, 8.165, -8.943], [2.175, 4.021, -8.788], [-2.16, 4.458, -8.764], [4.229, 4.178, -7.322], [0.003, 4.231, -7.385], [-0.126, 8.39, -7.415], [-4.207, 8.257, -7.444], [0.003, 2.123, -5.902], [0.012, 6.31, -5.91], [-4.202, 6.252, -5.88], [-4.164, 10.376, -5.927], [-2.087, 10.436, -4.428], [-6.262, 10.436, -4.428], [2.087, 6.262, -4.428], [-2.087, 6.262, -4.428], [-6.262, 8.349, -2.952], [2.087, 4.174, -2.952], [-2.087, 4.174, -2.952], [-2.087, 8.349, -2.952], [0.0, 8.349, -1.476], [-4.174, 8.349, -1.476], [4.174, 4.174, -1.476], [0.0, 4.174, -1.476], [-4.174, 6.262, 0.0], [-4.174, 10.436, 0.0], [0.0, 2.087, 0.0], [0.0, 6.262, 0.0], [2.087, 6.262, 1.476], [-2.087, 6.262, 1.476], [-2.087, 10.436, 1.476], [2.087, 2.087, 1.476], [-2.087, 4.174, 2.952], [-2.087, 8.349, 2.952], [-6.262, 8.349, 2.952], [2.087, 4.174, 2.952], [4.174, 4.174, 4.428], [0.0, 4.174, 4.428], [0.0, 8.349, 4.428], [-4.174, 8.349, 4.428], [0.001, 2.084, 5.926], [0.048, 6.248, 5.895], [-4.172, 6.274, 5.892], [-4.201, 10.444, 5.909], [-2.106, 10.438, 7.358], [2.074, 2.086, 7.425], [2.105, 6.245, 7.434], [-2.047, 6.271, 7.331], [-2.006, 8.355, 8.802], [-2.226, 4.217, 8.845], [2.122, 4.152, 8.934], [-6.15, 8.32, 8.916], [-0.116, 4.308, 10.22], [-3.998, 7.717, 10.263], [-4.038, 12.365, 10.396], [-4.25, 4.763, 10.417], [-0.273, 2.071, 11.591], [-0.232, 6.346, 12.153], [-3.078, 9.137, 12.31], [2.409, 3.588, 12.499], [1.935, 5.867, 12.956], [-3.745, 11.264, 12.962], [-0.924, 8.496, 12.983], [-6.088, 9.148, 13.208], [-3.157, 6.318, 13.173], [-0.237, 3.744, 13.393], [-5.554, 6.692, 14.477], [-2.761, 3.969, 14.52], [-3.543, 8.743, 14.532], [-0.003, 1.095, 14.597], [-0.648, 6.078, 14.539], [2.093, 3.164, 14.701], [-3.125, 6.358, 15.918], [-5.911, 9.088, 15.959], [-0.363, 3.566, 16.012], [1.75, 5.686, 16.024], [-1.031, 8.481, 16.0], [-3.778, 11.215, 16.026], [-0.691, 6.038, 17.33], [-2.778, 3.939, 17.35], [-3.458, 8.784, 17.351], [-5.542, 6.7, 17.358], [2.118, 3.221, 17.397], [0.015, 1.13, 17.372], [-3.115, 6.363, 18.761], [-1.03, 8.454, 18.765], [-5.883, 9.129, 18.78], [-3.794, 11.212, 18.772], [-0.334, 3.588, 18.78], [1.751, 5.671, 18.744], [-2.785, 3.937, 20.159], [-0.688, 6.027, 20.145], [-5.537, 6.697, 20.186], [-3.449, 8.787, 20.211], [0.036, 1.129, 20.142], [2.116, 3.211, 20.164]]}}, {"contact_face": "(111)", "contact_strains_percent": [5.0, 1.0], "area_angstrom2": 87.1, "formula": "In40P45Pt49Sc18", "electron_barrier_eV": 0.42, "hole_barrier_eV": 0.92, "interface_energy_J_per_m2": 0.68, "rough_electron_barriers_at_the_semiconductors_upper_and_lower_faces_from_the_field_in_its_middle_eV": [0.49, 0.35], "k_mesh": [6, 2, 1], "largest_force_eV_per_angstrom": 0.054, "relaxation_settled": true, "thickest_mixed_layer_angstrom": 2.3, "contact_atoms": 67, "contact_atoms_over_3.6_angstrom_from_the_semiconductors": 31, "structure_from_the_learned_potential": {"lattice_angstrom": [[4.174, 4.174, 0.0], [-12.523, 8.349, 0.0], [-3.766, 5.163, 37.476]], "species": ["Sc", "Sc", "Sc", "Pt", "Pt", "Pt", "Pt", "Pt", "Pt", "Pt", "Pt", "Pt", "P", "P", "P", "P", "Sc", "Sc", "Pt", "Sc", "Pt", "P", "Pt", "Pt", "Pt", "Pt", "In", "In", "In", "In", "In", "P", "P", "P", "P", "P", "In", "In", "In", "In", "In", "P", "P", "P", "P", "P", "In", "In", "In", "In", "In", "P", "P", "P", "P", "P", "In", "In", "In", "In", "In", "P", "P", "P", "P", "P", "In", "In", "In", "In", "In", "P", "P", "P", "P", "P", "In", "In", "In", "In", "In", "P", "P", "P", "P", "P", "In", "In", "In", "In", "In", "P", "P", "P", "P", "P", "In", "In", "In", "In", "In", "P", "P", "P", "P", "Pt", "Pt", "Pt", "Sc", "Pt", "Pt", "Pt", "Sc", "Sc", "Pt", "P", "Pt", "Pt", "Pt", "Pt", "Pt", "Pt", "Pt", "Pt", "Pt", "Sc", "Sc", "Sc", "Sc", "Pt", "Pt", "Pt", "Sc", "Pt", "Pt", "Pt", "Sc", "Pt", "Pt", "Pt", "Sc", "Pt", "Pt", "Pt", "Sc", "Pt", "Pt", "Pt", "Sc", "Pt", "Pt", "Pt"], "cartesian_positions_angstrom": [[0.964, 5.335, -15.299], [-10.186, 8.134, -15.194], [-4.711, 6.578, -15.081], [1.566, 2.49, -15.256], [-1.13, 3.075, -15.268], [-1.778, 5.935, -15.272], [-6.776, 4.494, -15.194], [-7.527, 7.352, -15.154], [-5.41, 9.337, -15.129], [-0.503, 0.368, -15.314], [-3.952, 3.876, -15.14], [-8.031, 10.181, -15.098], [-1.093, 4.49, -13.457], [2.281, 3.738, -13.386], [-4.128, 8.746, -13.195], [-3.236, 4.567, -12.972], [-1.449, 7.427, -13.02], [0.027, 1.586, -13.037], [-6.56, 6.047, -12.875], [-7.074, 8.696, -12.845], [-9.668, 9.877, -12.829], [-11.668, 7.265, -12.971], [-9.286, 6.831, -12.832], [0.824, 5.237, -12.404], [-3.971, 6.6, -12.206], [-3.693, 3.441, -11.018], [1.691, 1.957, -10.43], [-6.002, 6.226, -10.327], [-1.973, 6.34, -10.285], [-1.485, 1.88, -10.402], [-5.841, 10.651, -10.329], [-2.158, 4.117, -8.992], [-6.238, 8.433, -8.989], [2.097, 4.035, -8.916], [-6.244, 4.247, -8.746], [-10.452, 8.382, -8.768], [-0.059, -0.072, -7.351], [-4.209, 8.396, -7.366], [-8.298, 8.394, -7.406], [-0.01, 4.141, -7.468], [-4.126, 4.17, -7.334], [-0.012, 2.07, -5.931], [-8.345, 6.306, -5.909], [-8.34, 10.406, -5.866], [-0.002, 6.215, -5.926], [-4.172, 6.292, -5.904], [-6.262, 10.436, -4.428], [-2.087, 6.262, -4.428], [-6.262, 6.262, -4.428], [2.087, 2.087, -4.428], [-2.087, 2.087, -4.428], [-10.436, 8.349, -2.952], [-6.262, 4.174, -2.952], [-6.262, 8.349, -2.952], [2.087, 4.174, -2.952], [-2.087, 4.174, -2.952], [-4.174, 8.349, -1.476], [0.0, 4.174, -1.476], [-4.174, 4.174, -1.476], [-8.349, 8.349, -1.476], [0.0, 0.0, -1.476], [-8.349, 6.262, 0.0], [0.0, 6.262, 0.0], [-4.174, 6.262, 0.0], [-8.349, 10.436, 0.0], [0.0, 2.087, 0.0], [-2.087, 6.262, 1.476], [2.087, 2.087, 1.476], [-2.087, 2.087, 1.476], [-6.262, 6.262, 1.476], [-6.262, 10.436, 1.476], [-6.262, 4.174, 2.952], [2.087, 4.174, 2.952], [-2.087, 4.174, 2.952], [-6.262, 8.349, 2.952], [-10.436, 8.349, 2.952], [0.0, 4.174, 4.428], [-8.349, 8.349, 4.428], [0.0, 0.0, 4.428], [-4.174, 4.174, 4.428], [-4.174, 8.349, 4.428], [-0.005, 6.244, 5.896], [-8.358, 10.444, 5.92], [0.041, 2.076, 5.94], [-4.196, 6.256, 5.88], [-8.348, 6.285, 5.9], [2.127, 2.133, 7.482], [-6.26, 6.359, 7.364], [-6.265, 10.491, 7.373], [-2.092, 1.949, 7.364], [-2.113, 6.181, 7.336], [-2.188, 8.359, 8.673], [-2.047, 4.051, 8.784], [-10.456, 8.349, 8.913], [-6.146, 8.437, 8.886], [2.055, 4.184, 9.055], [-4.239, 3.953, 9.996], [-8.3, 8.469, 10.256], [0.026, 0.628, 10.441], [-0.144, 3.711, 10.56], [-4.047, 8.395, 10.414], [-4.263, 6.034, 11.466], [-0.878, 6.139, 11.445], [-8.704, 10.291, 12.045], [-7.786, 6.932, 12.403], [-12.074, 8.172, 13.001], [-1.732, 3.316, 13.19], [-3.581, 8.891, 13.047], [1.415, 2.463, 13.122], [-2.582, 6.169, 13.049], [0.433, 5.228, 13.114], [-5.581, 6.927, 13.172], [-6.307, 9.769, 13.308], [-4.615, 4.0, 13.225], [-9.298, 8.37, 13.436], [-1.456, 1.037, 13.685], [-2.156, 7.721, 15.331], [-10.556, 9.694, 15.505], [-4.227, 5.639, 15.374], [-5.053, 8.391, 15.434], [1.367, 4.136, 15.462], [-9.952, 6.945, 15.579], [-3.529, 2.852, 15.446], [-7.806, 9.071, 15.573], [-0.711, 2.153, 15.58], [-1.452, 4.936, 15.435], [-7.155, 6.281, 15.407], [-8.49, 11.757, 15.625], [-3.758, 7.221, 17.664], [-8.657, 5.794, 17.726], [-5.863, 5.128, 17.62], [-6.566, 7.875, 17.722], [-2.395, 1.661, 17.803], [-3.068, 4.447, 17.695], [-0.298, 3.78, 17.772], [-0.99, 6.529, 17.677], [-9.39, 8.598, 17.834], [2.426, 3.028, 17.804], [-7.312, 10.659, 17.84], [0.349, 0.932, 17.823], [-4.699, 3.91, 19.891], [-5.388, 6.721, 19.929], [-2.608, 6.031, 19.975], [-3.274, 8.819, 19.928], [0.817, 2.544, 20.015], [0.152, 5.384, 20.057], [2.9, 4.602, 20.092], [-1.916, 3.273, 20.053], [-6.092, 9.468, 19.946], [-11.012, 8.075, 20.071], [-8.148, 7.446, 19.984], [-8.914, 10.199, 20.081]]}, "structure_relaxed_in_r2scan": {"lattice_angstrom": [[4.174, 4.174, 0.0], [-12.523, 8.349, 0.0], [-3.696, 5.162, 37.437]], "species": ["Sc", "Sc", "Sc", "Pt", "Pt", "Pt", "Pt", "Pt", "Pt", "Pt", "Pt", "Pt", "P", "P", "P", "P", "Sc", "Sc", "Pt", "Sc", "Pt", "P", "Pt", "Pt", "Pt", "Pt", "In", "In", "In", "In", "In", "P", "P", "P", "P", "P", "In", "In", "In", "In", "In", "P", "P", "P", "P", "P", "In", "In", "In", "In", "In", "P", "P", "P", "P", "P", "In", "In", "In", "In", "In", "P", "P", "P", "P", "P", "In", "In", "In", "In", "In", "P", "P", "P", "P", "P", "In", "In", "In", "In", "In", "P", "P", "P", "P", "P", "In", "In", "In", "In", "In", "P", "P", "P", "P", "P", "In", "In", "In", "In", "In", "P", "P", "P", "P", "Pt", "Pt", "Pt", "Sc", "Pt", "Pt", "Pt", "Sc", "Sc", "Pt", "P", "Pt", "Pt", "Pt", "Pt", "Pt", "Pt", "Pt", "Pt", "Pt", "Sc", "Sc", "Sc", "Sc", "Pt", "Pt", "Pt", "Sc", "Pt", "Pt", "Pt", "Sc", "Pt", "Pt", "Pt", "Sc", "Pt", "Pt", "Pt", "Sc", "Pt", "Pt", "Pt", "Sc", "Pt", "Pt", "Pt"], "cartesian_positions_angstrom": [[0.914, 5.303, -15.28], [-10.204, 8.118, -15.218], [-4.782, 6.567, -15.13], [1.53, 2.446, -15.214], [-1.148, 3.065, -15.24], [-1.854, 5.917, -15.188], [-6.804, 4.493, -15.158], [-7.547, 7.344, -15.134], [-5.41, 9.348, -15.119], [-0.542, 0.323, -15.263], [-3.974, 3.833, -15.132], [-8.059, 10.134, -15.109], [-1.054, 4.436, -13.404], [2.252, 3.731, -13.392], [-4.135, 8.741, -13.192], [-3.18, 4.572, -13.064], [-1.43, 7.501, -12.985], [0.085, 1.472, -12.983], [-6.555, 6.027, -12.881], [-7.023, 8.654, -12.833], [-9.635, 9.915, -12.817], [-11.667, 7.192, -13.039], [-9.286, 6.848, -12.853], [0.844, 5.241, -12.367], [-3.938, 6.566, -12.233], [-3.628, 3.52, -11.073], [1.726, 1.984, -10.411], [-6.02, 6.225, -10.332], [-1.901, 6.374, -10.286], [-1.458, 1.9, -10.408], [-5.817, 10.664, -10.332], [-2.13, 4.157, -9.0], [-6.237, 8.437, -8.994], [2.095, 4.072, -8.907], [-6.248, 4.26, -8.734], [-10.461, 8.382, -8.761], [-0.064, -0.065, -7.342], [-4.213, 8.398, -7.363], [-8.304, 8.392, -7.41], [-0.006, 4.159, -7.456], [-4.111, 4.185, -7.345], [-0.012, 2.081, -5.926], [-8.348, 6.31, -5.908], [-8.341, 10.408, -5.869], [-0.0, 6.235, -5.924], [-4.171, 6.295, -5.904], [-6.262, 10.436, -4.428], [-2.087, 6.262, -4.428], [-6.262, 6.262, -4.428], [2.087, 2.087, -4.428], [-2.087, 2.087, -4.428], [-10.436, 8.349, -2.952], [-6.262, 4.174, -2.952], [-6.262, 8.349, -2.952], [2.087, 4.174, -2.952], [-2.087, 4.174, -2.952], [-4.174, 8.349, -1.476], [0.0, 4.174, -1.476], [-4.174, 4.174, -1.476], [-8.349, 8.349, -1.476], [0.0, 0.0, -1.476], [-8.349, 6.262, 0.0], [0.0, 6.262, 0.0], [-4.174, 6.262, 0.0], [-8.349, 10.436, 0.0], [0.0, 2.087, 0.0], [-2.087, 6.262, 1.476], [2.087, 2.087, 1.476], [-2.087, 2.087, 1.476], [-6.262, 6.262, 1.476], [-6.262, 10.436, 1.476], [-6.262, 4.174, 2.952], [2.087, 4.174, 2.952], [-2.087, 4.174, 2.952], [-6.262, 8.349, 2.952], [-10.436, 8.349, 2.952], [0.0, 4.174, 4.428], [-8.349, 8.349, 4.428], [0.0, 0.0, 4.428], [-4.174, 4.174, 4.428], [-4.174, 8.349, 4.428], [-0.007, 6.248, 5.898], [-8.36, 10.445, 5.915], [0.04, 2.077, 5.931], [-4.184, 6.253, 5.883], [-8.354, 6.286, 5.894], [2.129, 2.145, 7.481], [-6.259, 6.357, 7.349], [-6.268, 10.505, 7.368], [-2.09, 1.954, 7.365], [-2.108, 6.167, 7.358], [-2.196, 8.365, 8.672], [-2.025, 4.041, 8.817], [-10.454, 8.359, 8.911], [-6.15, 8.437, 8.869], [2.053, 4.196, 9.057], [-4.246, 3.948, 9.976], [-8.289, 8.459, 10.247], [0.027, 0.649, 10.427], [-0.124, 3.766, 10.626], [-4.063, 8.384, 10.424], [-4.257, 6.019, 11.443], [-0.952, 6.202, 11.473], [-8.668, 10.27, 12.077], [-7.775, 6.946, 12.373], [-12.108, 8.223, 12.992], [-1.82, 3.33, 13.222], [-3.578, 8.926, 13.053], [1.467, 2.461, 13.129], [-2.638, 6.19, 13.102], [0.363, 5.255, 13.122], [-5.566, 6.943, 13.143], [-6.323, 9.785, 13.364], [-4.692, 4.034, 13.249], [-9.299, 8.336, 13.443], [-1.528, 1.044, 13.661], [-2.182, 7.735, 15.363], [-10.537, 9.72, 15.524], [-4.254, 5.657, 15.393], [-5.095, 8.408, 15.432], [1.353, 4.17, 15.45], [-9.917, 6.971, 15.605], [-3.578, 2.844, 15.442], [-7.838, 9.061, 15.582], [-0.686, 2.142, 15.51], [-1.479, 4.939, 15.454], [-7.114, 6.284, 15.442], [-8.481, 11.767, 15.615], [-3.773, 7.218, 17.681], [-8.64, 5.783, 17.724], [-5.854, 5.122, 17.652], [-6.574, 7.869, 17.736], [-2.391, 1.659, 17.766], [-3.072, 4.43, 17.688], [-0.298, 3.762, 17.739], [-0.998, 6.514, 17.689], [-9.399, 8.593, 17.855], [2.439, 3.033, 17.785], [-7.303, 10.654, 17.817], [0.345, 0.924, 17.79], [-4.67, 3.896, 19.882], [-5.372, 6.703, 19.946], [-2.592, 6.01, 19.964], [-3.247, 8.801, 19.946], [0.845, 2.523, 19.98], [0.177, 5.358, 20.029], [2.926, 4.6, 20.077], [-1.884, 3.251, 20.026], [-6.058, 9.465, 19.933], [-11.003, 8.067, 20.062], [-8.149, 7.414, 20.002], [-8.892, 10.189, 20.068]]}}, {"contact_face": "(210)", "contact_strains_percent": [5.0, -6.1], "area_angstrom2": 69.7, "formula": "In32P36Pt43Sc17", "electron_barrier_eV": 0.54, "hole_barrier_eV": 0.8, "interface_energy_J_per_m2": 0.33, "rough_electron_barriers_at_the_semiconductors_upper_and_lower_faces_from_the_field_in_its_middle_eV": [0.77, 0.31], "k_mesh": [4, 4, 1], "largest_force_eV_per_angstrom": 0.05, "relaxation_settled": true, "thickest_mixed_layer_angstrom": 1.9, "contact_atoms": 60, "contact_atoms_over_3.6_angstrom_from_the_semiconductors": 34, "structure_from_the_learned_potential": {"lattice_angstrom": [[8.349, 0.0, 0.0], [0.0, 8.349, 0.0], [-1.78, -0.036, 38.474]], "species": ["Pt", "Pt", "Pt", "Pt", "Sc", "Sc", "Pt", "Pt", "Pt", "Pt", "Pt", "Pt", "Sc", "Sc", "P", "P", "Pt", "Pt", "P", "P", "In", "In", "In", "In", "P", "P", "P", "P", "In", "In", "In", "In", "P", "P", "P", "P", "In", "In", "In", "In", "P", "P", "P", "P", "In", "In", "In", "In", "P", "P", "P", "P", "In", "In", "In", "In", "P", "P", "P", "P", "In", "In", "In", "In", "P", "P", "P", "P", "In", "In", "In", "In", "P", "P", "P", "P", "In", "In", "In", "In", "Sc", "P", "P", "Pt", "Pt", "Pt", "Sc", "Sc", "P", "P", "Pt", "Pt", "Sc", "Sc", "Pt", "Pt", "Pt", "Pt", "Pt", "Pt", "Pt", "Pt", "Sc", "Sc", "Pt", "Pt", "Pt", "Pt", "Pt", "Pt", "Sc", "Sc", "Pt", "Pt", "Pt", "Pt", "Pt", "Pt", "Sc", "Sc", "Pt", "Pt", "Pt", "Pt", "Pt", "Pt", "Sc", "Sc"], "cartesian_positions_angstrom": [[6.257, 6.088, -15.526], [2.083, 6.088, -15.525], [8.346, 1.878, -15.4], [4.171, 1.876, -15.398], [6.26, 0.282, -14.573], [2.084, 0.282, -14.573], [8.345, 4.442, -14.612], [4.171, 4.442, -14.612], [8.343, 6.995, -13.808], [4.168, 6.996, -13.809], [2.086, 2.802, -13.524], [6.26, 2.802, -13.522], [2.084, 5.48, -12.847], [6.258, 5.48, -12.847], [8.346, 3.491, -12.453], [4.17, 3.491, -12.453], [8.343, 1.143, -12.343], [4.168, 1.143, -12.343], [8.349, 7.185, -11.538], [4.174, 7.185, -11.538], [6.257, 1.733, -10.651], [2.082, 1.733, -10.65], [2.084, 6.433, -10.005], [6.258, 6.433, -10.005], [6.263, 4.024, -9.117], [2.088, 4.024, -9.116], [6.264, 0.141, -8.614], [2.09, 0.141, -8.614], [4.176, 4.115, -7.557], [4.176, 8.374, -7.2], [0.0, 4.115, -7.557], [0.002, 8.374, -7.2], [4.176, 6.173, -5.944], [4.175, 2.166, -5.877], [0.001, 6.173, -5.944], [0.001, 2.166, -5.877], [6.262, 2.087, -4.428], [6.262, 6.262, -4.428], [2.087, 2.087, -4.428], [2.087, 6.262, -4.428], [6.262, 4.174, -2.952], [6.262, 0.0, -2.952], [2.087, 4.174, -2.952], [2.087, 0.0, -2.952], [0.0, 8.349, -1.476], [0.0, 4.174, -1.476], [4.174, 8.349, -1.476], [4.174, 4.174, -1.476], [0.0, 2.087, 0.0], [0.0, 6.262, 0.0], [4.174, 2.087, 0.0], [4.174, 6.262, 0.0], [2.087, 6.262, 1.476], [2.087, 2.087, 1.476], [6.262, 6.262, 1.476], [6.262, 2.087, 1.476], [2.087, 0.0, 2.952], [2.087, 4.174, 2.952], [6.262, 0.0, 2.952], [6.262, 4.174, 2.952], [4.174, 4.174, 4.428], [4.174, 8.349, 4.428], [0.0, 4.174, 4.428], [0.0, 0.0, 4.428], [4.153, 6.271, 5.898], [4.17, 2.078, 5.95], [0.012, 6.257, 5.842], [0.02, 2.088, 5.915], [6.288, 2.093, 7.425], [6.288, 6.256, 7.303], [2.079, 2.032, 7.476], [2.045, 6.281, 7.369], [6.579, 8.3, 8.817], [1.926, 4.201, 8.838], [6.135, 4.228, 8.84], [1.959, 8.277, 8.972], [4.336, 7.98, 9.843], [3.99, 4.648, 10.295], [8.168, 4.669, 10.361], [7.011, 8.252, 11.521], [2.016, 8.145, 11.67], [2.584, 2.4, 11.787], [6.511, 2.548, 11.866], [4.56, 1.058, 12.173], [4.312, 6.511, 12.252], [0.165, 6.27, 12.532], [0.387, 3.498, 13.208], [4.432, 3.784, 13.243], [2.318, 5.984, 13.542], [6.324, 5.969, 13.546], [2.361, 1.589, 14.0], [6.607, 1.636, 14.021], [4.463, 8.09, 14.636], [0.28, 8.148, 14.708], [6.576, 4.128, 14.964], [2.389, 4.126, 14.992], [0.305, 2.412, 15.742], [6.532, 6.674, 15.781], [4.479, 2.408, 15.787], [2.39, 6.674, 15.797], [6.556, 0.796, 16.622], [2.379, 0.801, 16.618], [4.483, 4.972, 16.741], [0.295, 4.984, 16.728], [6.58, 3.322, 17.612], [2.374, 3.324, 17.613], [4.468, 7.553, 17.54], [0.291, 7.543, 17.526], [6.561, 5.893, 18.458], [2.386, 5.892, 18.463], [4.475, 1.71, 18.495], [0.3, 1.701, 18.491], [6.56, 8.43, 19.373], [2.382, 8.433, 19.367], [4.477, 4.245, 19.394], [0.302, 4.244, 19.392], [6.562, 2.594, 20.326], [2.389, 2.594, 20.325], [4.474, 6.797, 20.231], [0.302, 6.794, 20.233], [6.564, 5.146, 21.159], [2.388, 5.145, 21.16], [4.475, 0.966, 21.226], [0.301, 0.966, 21.223], [6.562, 7.695, 22.068], [2.388, 7.695, 22.066], [4.478, 3.485, 22.085], [0.304, 3.485, 22.084]]}, "structure_relaxed_in_r2scan": {"lattice_angstrom": [[8.349, 0.0, 0.0], [0.0, 8.349, 0.0], [-1.77, 0.067, 38.453]], "species": ["Pt", "Pt", "Pt", "Pt", "Sc", "Sc", "Pt", "Pt", "Pt", "Pt", "Pt", "Pt", "Sc", "Sc", "P", "P", "Pt", "Pt", "P", "P", "In", "In", "In", "In", "P", "P", "P", "P", "In", "In", "In", "In", "P", "P", "P", "P", "In", "In", "In", "In", "P", "P", "P", "P", "In", "In", "In", "In", "P", "P", "P", "P", "In", "In", "In", "In", "P", "P", "P", "P", "In", "In", "In", "In", "P", "P", "P", "P", "In", "In", "In", "In", "P", "P", "P", "P", "In", "In", "In", "In", "Sc", "P", "P", "Pt", "Pt", "Pt", "Sc", "Sc", "P", "P", "Pt", "Pt", "Sc", "Sc", "Pt", "Pt", "Pt", "Pt", "Pt", "Pt", "Pt", "Pt", "Sc", "Sc", "Pt", "Pt", "Pt", "Pt", "Pt", "Pt", "Sc", "Sc", "Pt", "Pt", "Pt", "Pt", "Pt", "Pt", "Sc", "Sc", "Pt", "Pt", "Pt", "Pt", "Pt", "Pt", "Sc", "Sc"], "cartesian_positions_angstrom": [[6.26, 6.006, -15.508], [2.085, 6.007, -15.509], [8.346, 1.809, -15.415], [4.17, 1.809, -15.411], [6.26, 0.211, -14.606], [2.083, 0.211, -14.607], [8.348, 4.382, -14.612], [4.172, 4.383, -14.611], [8.347, 6.95, -13.8], [4.172, 6.951, -13.801], [2.085, 2.756, -13.582], [6.259, 2.757, -13.58], [2.085, 5.416, -12.836], [6.258, 5.417, -12.835], [8.347, 3.467, -12.456], [4.173, 3.471, -12.453], [8.345, 1.115, -12.38], [4.171, 1.117, -12.381], [8.347, 7.218, -11.547], [4.172, 7.22, -11.548], [6.259, 1.765, -10.692], [2.084, 1.763, -10.691], [2.086, 6.468, -10.01], [6.259, 6.469, -10.01], [6.259, 4.05, -9.127], [2.085, 4.049, -9.128], [6.261, 0.186, -8.639], [2.086, 0.185, -8.638], [4.172, 4.136, -7.565], [4.174, 8.394, -7.211], [-0.001, 4.136, -7.565], [-0.001, 8.394, -7.211], [4.174, 6.189, -5.948], [4.174, 2.184, -5.879], [-0.0, 6.189, -5.948], [-0.0, 2.184, -5.879], [6.262, 2.087, -4.428], [6.262, 6.262, -4.428], [2.087, 2.087, -4.428], [2.087, 6.262, -4.428], [6.262, 4.174, -2.952], [6.262, 0.0, -2.952], [2.087, 4.174, -2.952], [2.087, 0.0, -2.952], [0.0, 8.349, -1.476], [0.0, 4.174, -1.476], [4.174, 8.349, -1.476], [4.174, 4.174, -1.476], [0.0, 2.087, 0.0], [0.0, 6.262, 0.0], [4.174, 2.087, 0.0], [4.174, 6.262, 0.0], [2.087, 6.262, 1.476], [2.087, 2.087, 1.476], [6.262, 6.262, 1.476], [6.262, 2.087, 1.476], [2.087, 0.0, 2.952], [2.087, 4.174, 2.952], [6.262, 0.0, 2.952], [6.262, 4.174, 2.952], [4.174, 4.174, 4.428], [4.174, 8.349, 4.428], [0.0, 4.174, 4.428], [0.0, 0.0, 4.428], [4.15, 6.276, 5.907], [4.166, 2.076, 5.956], [0.006, 6.26, 5.853], [0.012, 2.085, 5.917], [6.286, 2.096, 7.433], [6.288, 6.242, 7.321], [2.069, 2.034, 7.48], [2.039, 6.281, 7.383], [6.559, 8.297, 8.851], [1.912, 4.205, 8.848], [6.137, 4.227, 8.857], [1.929, 8.283, 8.993], [4.309, 7.957, 9.88], [3.981, 4.621, 10.3], [8.17, 4.602, 10.407], [7.016, 8.244, 11.547], [1.976, 8.113, 11.684], [2.598, 2.342, 11.766], [6.433, 2.595, 11.898], [4.562, 0.991, 12.231], [4.29, 6.457, 12.292], [0.142, 6.224, 12.653], [0.426, 3.332, 13.149], [4.411, 3.691, 13.237], [2.336, 5.969, 13.551], [6.255, 5.987, 13.531], [2.395, 1.576, 14.016], [6.605, 1.642, 14.026], [4.465, 8.134, 14.706], [0.299, 8.171, 14.749], [6.639, 4.159, 14.885], [2.38, 4.134, 14.968], [0.317, 2.398, 15.725], [6.541, 6.661, 15.74], [4.498, 2.432, 15.792], [2.409, 6.659, 15.777], [6.564, 0.791, 16.607], [2.413, 0.799, 16.608], [4.499, 4.986, 16.724], [0.303, 4.994, 16.71], [6.598, 3.331, 17.563], [2.377, 3.333, 17.576], [4.485, 7.552, 17.543], [0.31, 7.554, 17.52], [6.577, 5.901, 18.417], [2.402, 5.897, 18.433], [4.483, 1.719, 18.487], [0.312, 1.718, 18.484], [6.574, 8.437, 19.345], [2.394, 8.438, 19.348], [4.492, 4.258, 19.36], [0.313, 4.266, 19.361], [6.572, 2.613, 20.289], [2.401, 2.614, 20.294], [4.486, 6.81, 20.218], [0.312, 6.812, 20.215], [6.576, 5.164, 21.14], [2.403, 5.162, 21.146], [4.487, 0.99, 21.201], [0.313, 0.992, 21.199], [6.575, 7.716, 22.042], [2.402, 7.717, 22.043], [4.489, 3.515, 22.039], [0.312, 3.515, 22.038]]}}], "notes_on_the_results": {"notes": ["in cells 1, 2, 3 and 4 the two interfaces together are rich in the semiconductor's anions, as the search could choose among a face's endings and add atoms; a real contact with fewer to draw on could have another barrier", "at electron barriers under 0.09 eV the Fermi level is inside r²SCAN's own conduction band, whose electrons may hold the barrier up", "in 3 of its 4 cells the two crystals have mixed, so the interface isn't abrupt: the barrier there is that of the mixed layer found, and not of the contact's own crystal and face, and the interface energy includes the heat of that reaction, as far as this thin cell and short search let it go", "the search could add or remove atoms at the chemical potentials given, as if from a reservoir, and the interface energy includes what that gained; had the two crystals been their only source, with pure elements left over, the same cells would give 1.21 J/m², or less if those elements reacted in turn"]}, "run_times": ["structure search with the learned potential PET-MAD, 7 runs (124 to 199 atoms): 504 to 1,412 s each on 16 vCPUs (AMD EPYC, Intel Xeon).", "r²SCAN relaxation in our DFT code, 4 runs (124 to 152 atoms): 130 to 422 s each on 16 vCPUs (AMD EPYC, Intel Xeon).", "r²SCAN single point in our DFT code (124 atoms): 452 s on 16 vCPUs (AMD EPYC).", "r²SCAN single point in our DFT code, 3 runs (124 to 152 atoms): 123 to 250 s each on 16 vCPUs (AMD EPYC, Intel Xeon)."]}